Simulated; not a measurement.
{"material": "amorphous SiO₂/largely crystalline HfO₂ with an oxide layer of 75% Tl and 25% Lu", "family": "dipole layers between amorphous silica and largely crystalline hafnia", "design": {"dopant": "Tl", "codopant": "Lu", "share": 25}, "added_cations_1e14_per_cm2": {"Lu": 1.81, "Tl": 5.44}, "method": "Learned potentials made this structure. NEP89 quenched the two films, and PET-MAD relaxed them, and then, with every mass set to 25 u, melted the middle of the stack at 5000 K, held it at 3200 K for 4.5 ps, cooled it to 1400 K in 9 ps and then to 100 K, and relaxed it. r²SCAN at 500 eV (PAW, Γ point, dipole correction) then relaxed it for up to 12 steps, towards 0.12 eV/Å. Atoms tagged 0 stayed where the potentials put them, and those tagged 2 moved as one body. The undoped stacks' and crystalline oxides' values were calculated beforehand in the DFT code, with the same PAW files. A threshold shift is the vacuum step of a blank, which is the same stack with a layer of HfO₂, less this stack's.", "check_against_measurements": "This method missed its check: for six elements, differences between mean shifts were 0.32 V off, where 0.25 was allowed and predicting no change gives 0.44. That supports a large change's direction, and not its size. The other quantities are unchecked. No measured shift was compared for Lu. No measured shift was compared for Tl.", "limits": "There is no silicon channel, gate metal or fixed charge, and the layer was put at the interface by hand. The potentials have no explicit long-range electrostatics. PET-MAD's energies favour large dipoles more than r²SCAN's do, so it probably exaggerates differences between layers. The slab's free faces can set its gap. The melt's height is fixed by an assumed volume for each oxide, which the added thickness mostly repeats.", "note": "This is one small glass. Its step scatters from glass to glass by 0.6 to 1.2 V, depending on the layer, so only the mean of many is a prediction. A state's shares are as the DFT code divides it among the atoms, and another division would give other shares.", "zero_of_the_shifts": "The blank only adds HfO₂ to HfO₂, which should shift nothing, yet its vacuum step lies 0.26 ± 0.05 V from that of the stack with no layer, for an unknown cause. So the zero of these shifts is unsure by about that much, and those from the blank were mostly more negative than the measured ones.", "threshold_shift_of_all_cells_V": {"mean": -0.872, "standard_error": 0.071, "cells": 125, "mean_from_the_stack_with_no_layer": -0.607}, "r2SCAN": {"vacuum_step_hafnia_less_silica_eV": -1.247, "slab_gap_eV": 3.023, "highest_filled_state_shares": {"O": 0.68, "Si": 0.01, "Hf": 0.02, "Lu": 0.03, "Tl": 0.26}, "lowest_empty_state_shares": {"O": 0.23, "Si": 0.01, "Hf": 0.02, "Lu": 0.03, "Tl": 0.71}, "threshold_shift_V": 0.479, "largest_force_left_eV_per_angstrom": 0.053, "dopants": {"Lu": {"effective_coordination_number": 5.23, "oxygen_bond_angstrom": 2.199, "share_of_its_oxygens_on_Si": 0.11, "share_of_its_oxygens_on_Hf": 0.89}, "Tl": {"effective_coordination_number": 2.67, "oxygen_bond_angstrom": 2.51, "share_of_its_oxygens_on_Si": 0.67, "share_of_its_oxygens_on_Hf": 0.47}}, "Si_O_Si_bridges": 45, "oxygens_on_one_Si": 6, "O_O_bonds": 0}, "structure_from_the_learned_potentials": {"cell_angstrom": [10.5, 10.5, 29.0], "elements": "O Si Si O O Si Si O O Si O O O O O O Si Si O O O O O Si O O O O O Si O O Si Si Si O O O O O Si O Si O O Si O Si O O O O O O Si Si Si O Si O Si O O O O O Si Si Si O O O O O Hf O O O O O Hf O Hf O Hf O O O O Hf O O O O O Hf O Hf Hf O Hf O O Hf Hf O O O O Hf O O Hf O O Hf Hf O Hf Hf O Hf Hf O O O Hf O O O O Hf O Hf O O Hf Hf O O O O O O O Lu O O Tl Lu Tl O Tl Tl Tl O Tl O", "tags": "10001001011011011111001100001111101001110010110010011001110010110010011122221221212122121122222112222121121211221221121211111121211221122211111111111111111111", "positions_angstrom": [[1.569, 2.78, 11.028], [0.858, 0.258, 6.484], [0.683, 7.931, 6.136], [0.767, 7.976, 7.766], [8.547, 5.649, 11.979], [5.648, 7.048, 6.391], [1.409, 3.101, 6.549], [5.109, 6.279, 12.939], [6.904, 7.275, 5.338], [4.792, 0.861, 11.619], [0.518, 10.345, 11.807], [8.52, 2.298, 8.011], [5.139, 1.649, 12.959], [5.742, 9.973, 11.72], [2.857, 6.079, 7.856], [3.263, 0.229, 11.612], [1.306, 7.75, 13.944], [5.592, 3.395, 9.963], [8.336, 10.18, 11.442], [1.967, 8.992, 10.088], [10.346, 3.455, 6.291], [1.143, 9.414, 5.602], [1.763, 2.912, 13.838], [9.783, 10.43, 10.75], [4.306, 6.373, 5.735], [8.108, 4.556, 6.79], [7.948, 8.412, 7.423], [8.141, 2.042, 5.538], [9.89, 1.334, 10.024], [8.862, 2.522, 9.598], [10.106, 6.903, 10.755], [1.804, 4.942, 9.78], [4.472, 5.376, 11.794], [8.178, 8.204, 5.802], [7.009, 9.373, 10.925], [1.36, 10.481, 8.007], [1.685, 6.778, 5.608], [5.092, 1.841, 10.312], [6.526, 9.537, 9.409], [2.128, 8.659, 12.819], [8.206, 0.493, 6.092], [6.148, 6.028, 7.539], [10.179, 6.038, 12.153], [6.993, 0.261, 7.187], [3.228, 4.449, 12.342], [2.009, 9.706, 11.556], [1.627, 2.932, 8.136], [8.802, 3.104, 6.615], [9.949, 9.336, 9.569], [5.395, 8.51, 7.12], [6.852, 3.969, 9.041], [9.975, 3.755, 9.614], [3.97, 6.196, 10.453], [9.749, 0.4, 6.606], [2.838, 5.842, 6.262], [1.095, 3.502, 9.608], [8.479, 6.659, 10.61], [5.627, 4.284, 11.351], [6.639, 9.308, 7.855], [1.596, 1.596, 5.916], [1.791, 3.664, 12.409], [2.412, 4.269, 5.976], [7.425, 7.804, 11.087], [7.672, 2.458, 10.665], [9.667, 7.594, 5.613], [8.064, 9.692, 5.097], [3.284, 5.321, 9.241], [0.899, 9.18, 8.857], [7.376, 5.182, 8.107], [8.202, 6.116, 9.142], [0.561, 4.752, 12.4], [4.278, 4.023, 9.116], [4.597, 6.57, 22.092], [4.267, 8.32, 23.902], [3.119, 10.07, 23.477], [7.076, 4.82, 23.856], [6.042, 3.012, 18.232], [9.52, 8.323, 23.9], [7.119, 10.074, 21.897], [8.833, 3.043, 18.162], [0.455, 1.32, 22.37], [2.362, 6.598, 14.364], [5.712, 4.82, 22.378], [8.51, 8.345, 20.068], [3.122, 3.07, 23.474], [1.824, 4.826, 23.853], [0.918, 2.968, 18.199], [7.125, 6.564, 21.895], [3.589, 5.167, 16.799], [7.4, 10.07, 19.752], [4.595, 3.07, 22.083], [4.593, 10.073, 22.092], [9.846, 6.574, 22.087], [1.822, 1.32, 23.843], [9.52, 4.826, 23.903], [2.125, 10.095, 19.773], [3.558, 7.906, 16.868], [8.375, 6.571, 23.48], [5.71, 1.322, 22.381], [9.518, 1.316, 23.898], [8.373, 3.071, 23.485], [8.815, 10.008, 18.102], [1.869, 3.074, 21.89], [7.475, 3.114, 19.727], [2.147, 3.053, 19.755], [7.125, 3.071, 21.898], [3.542, 10.238, 18.266], [9.845, 3.074, 22.094], [0.749, 1.313, 20.163], [9.985, 1.343, 18.394], [9.839, 10.07, 22.082], [7.078, 8.32, 23.848], [2.181, 6.447, 16.374], [1.869, 10.068, 21.889], [1.874, 6.57, 21.89], [4.78, 4.655, 18.367], [7.317, 6.571, 19.707], [4.264, 1.325, 23.902], [4.741, 8.45, 18.402], [3.122, 6.569, 23.478], [3.266, 4.957, 19.676], [4.753, 1.322, 18.74], [2.04, 6.565, 19.878], [5.764, 6.56, 18.247], [8.453, 4.889, 19.911], [3.262, 8.197, 19.771], [0.46, 4.824, 22.375], [3.542, 2.868, 18.178], [1.826, 8.322, 23.847], [0.664, 4.958, 16.309], [0.721, 8.319, 20.268], [8.373, 10.07, 23.479], [7.076, 1.325, 23.857], [9.933, 8.364, 18.634], [5.978, 8.345, 20.19], [4.266, 4.816, 23.897], [0.459, 8.324, 22.372], [5.708, 8.322, 22.378], [0.768, 4.85, 20.183], [6.013, 1.3, 20.276], [5.954, 4.798, 20.185], [8.508, 1.288, 19.924], [0.833, 10.0, 18.242], [6.019, 10.114, 18.219], [10.378, 1.456, 16.327], [1.262, 3.009, 15.986], [10.434, 7.126, 13.319], [3.284, 1.334, 20.171], [4.341, 3.172, 14.53], [10.006, 4.87, 18.308], [2.324, 10.319, 16.03], [0.934, 8.455, 15.351], [4.576, 8.33, 14.075], [7.128, 5.834, 14.159], [7.549, 2.485, 12.929], [1.032, 6.855, 18.145], [9.12, 10.24, 15.269], [8.793, 6.747, 18.128]]}, "structure_after_r2SCAN": {"cell_angstrom": [10.5, 10.5, 29.0], "elements": "O Si Si O O Si Si O O Si O O O O O O Si Si O O O O O Si O O O O O Si O O Si Si Si O O O O O Si O Si O O Si O Si O O O O O O Si Si Si O Si O Si O O O O O Si Si Si O O O O O Hf O O O O O Hf O Hf O Hf O O O O Hf O O O O O Hf O Hf Hf O Hf O O Hf Hf O O O O Hf O O Hf O O Hf Hf O Hf Hf O Hf Hf O O O Hf O O O O Hf O Hf O O Hf Hf O O O O O O O Lu O O Tl Lu Tl O Tl Tl Tl O Tl O", "tags": "10001001011011011111001100001111101001110010110010011001110010110010011122221221212122121122222112222121121211221221121211111121211221122211111111111111111111", "positions_angstrom": [[1.602, 2.807, 10.983], [0.858, 0.258, 6.484], [0.683, 7.931, 6.136], [0.767, 7.976, 7.766], [8.602, 5.695, 11.978], [5.648, 7.048, 6.391], [1.409, 3.101, 6.549], [5.183, 6.293, 12.923], [6.904, 7.275, 5.338], [4.852, 0.903, 11.566], [0.564, 10.413, 11.764], [8.52, 2.298, 8.011], [5.205, 1.709, 12.891], [5.781, 10.007, 11.702], [2.857, 6.079, 7.856], [3.313, 0.313, 11.512], [1.386, 7.84, 13.846], [5.565, 3.437, 9.923], [8.371, 10.236, 11.414], [1.989, 9.01, 10.068], [10.346, 3.455, 6.291], [1.143, 9.414, 5.602], [1.804, 2.911, 13.738], [9.818, 10.468, 10.72], [4.306, 6.373, 5.735], [8.108, 4.556, 6.79], [7.948, 8.412, 7.423], [8.141, 2.042, 5.538], [9.96, 1.34, 9.94], [8.918, 2.534, 9.584], [10.138, 6.903, 10.682], [1.807, 4.98, 9.78], [4.517, 5.413, 11.782], [8.178, 8.204, 5.802], [7.054, 9.41, 10.913], [1.36, 10.481, 8.007], [1.685, 6.778, 5.608], [5.169, 1.866, 10.253], [6.54, 9.542, 9.405], [2.212, 8.781, 12.772], [8.206, 0.493, 6.092], [6.148, 6.028, 7.539], [10.235, 6.088, 12.104], [6.993, 0.261, 7.187], [3.274, 4.477, 12.308], [2.06, 9.793, 11.498], [1.627, 2.932, 8.136], [8.802, 3.104, 6.615], [9.956, 9.336, 9.573], [5.395, 8.51, 7.12], [6.852, 3.969, 9.041], [9.997, 3.789, 9.579], [3.996, 6.23, 10.443], [9.749, 0.4, 6.606], [2.838, 5.842, 6.262], [1.109, 3.535, 9.584], [8.506, 6.681, 10.598], [5.645, 4.308, 11.312], [6.639, 9.308, 7.855], [1.596, 1.596, 5.916], [1.835, 3.707, 12.343], [2.412, 4.269, 5.976], [7.478, 7.845, 11.085], [7.788, 2.478, 10.697], [9.667, 7.594, 5.613], [8.064, 9.692, 5.097], [3.285, 5.358, 9.247], [0.899, 9.18, 8.857], [7.376, 5.182, 8.107], [8.186, 6.119, 9.146], [0.617, 4.802, 12.36], [4.254, 4.046, 9.096], [4.715, 6.795, 21.912], [4.385, 8.544, 23.723], [3.237, 10.294, 23.297], [7.194, 5.045, 23.677], [6.161, 3.242, 18.044], [9.638, 8.547, 23.72], [7.237, 10.298, 21.718], [8.945, 3.269, 18.005], [0.573, 1.545, 22.191], [2.467, 6.698, 14.223], [5.83, 5.044, 22.199], [8.626, 8.559, 19.897], [3.24, 3.294, 23.295], [1.942, 5.05, 23.673], [1.031, 3.132, 18.022], [7.243, 6.789, 21.716], [3.736, 5.38, 16.62], [7.499, 10.281, 19.57], [4.713, 3.295, 21.904], [4.711, 10.297, 21.913], [9.964, 6.798, 21.908], [1.94, 1.545, 23.663], [9.638, 5.05, 23.724], [2.235, 10.313, 19.6], [3.642, 8.119, 16.691], [8.493, 6.795, 23.3], [5.828, 1.547, 22.202], [9.636, 1.54, 23.719], [8.491, 3.296, 23.306], [8.911, 10.212, 17.935], [1.987, 3.299, 21.711], [7.576, 3.342, 19.552], [2.258, 3.274, 19.581], [7.243, 3.295, 21.719], [3.646, 10.463, 18.095], [9.963, 3.299, 21.915], [0.857, 1.521, 19.994], [10.068, 1.547, 18.253], [9.957, 10.295, 21.902], [7.196, 8.544, 23.669], [2.282, 6.612, 16.228], [1.987, 10.292, 21.71], [1.992, 6.794, 21.711], [4.895, 4.879, 18.2], [7.43, 6.794, 19.529], [4.382, 1.549, 23.723], [4.846, 8.673, 18.218], [3.24, 6.794, 23.298], [3.38, 5.194, 19.5], [4.856, 1.547, 18.565], [2.157, 6.784, 19.713], [5.874, 6.789, 18.076], [8.56, 5.119, 19.744], [3.374, 8.408, 19.58], [0.578, 5.049, 22.196], [3.659, 3.108, 18.039], [1.944, 8.547, 23.668], [0.752, 5.137, 16.152], [0.833, 8.538, 20.089], [8.491, 10.294, 23.299], [7.194, 1.549, 23.678], [10.042, 8.568, 18.465], [6.089, 8.58, 20.004], [4.384, 5.04, 23.718], [0.577, 8.548, 22.192], [5.826, 8.546, 22.199], [0.886, 5.057, 20.001], [6.122, 1.524, 20.092], [6.068, 5.017, 20.008], [8.609, 1.505, 19.753], [0.938, 10.21, 18.064], [6.127, 10.333, 18.024], [10.361, 1.631, 16.168], [1.257, 3.154, 15.828], [10.519, 7.216, 13.22], [3.394, 1.554, 19.999], [4.35, 3.129, 14.501], [10.114, 5.094, 18.15], [2.345, 10.446, 15.898], [1.019, 8.506, 15.273], [4.702, 8.407, 14.022], [7.178, 5.832, 14.195], [7.581, 2.654, 12.911], [1.136, 7.048, 17.983], [9.098, 10.393, 15.199], [8.896, 6.966, 17.95]]}, "run_times": ["melt and quench of 2 cells with the learned potential PET-MAD, 64 runs (158 atoms): 1,978 to 5,809 s each on 4 vCPUs (AMD EPYC, Intel Xeon).", "r²SCAN relaxation, 126 runs (158 atoms): 113 to 1,008 s each on 16 vCPUs (AMD EPYC, Intel Xeon).", "HSE06 single point, 3 runs (158 atoms): 393 to 486 s each on 16 vCPUs (AMD EPYC)."]}